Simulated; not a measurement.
{"formula": "Cs3Np2Cl9", "space_group": "R-3c", "property": "Bader charges", "method": {"name": "r²SCAN+U (U = 1 eV on Np), with Bader's analysis of the density", "program": "our DFT code", "known_error": "In our tests on over 100 crystals, our DFT code's and VASP's mean charges of an element differed by 0.01 e in the median, and by about 0.3 e at most, in perchlorates, where our DFT code's match a calculation with all the electrons."}, "notes": ["A Bader charge is not an oxidation state: in a salt it's usually smaller, and in an alloy it also counts how the atoms share the space.", "Our own script averages the atoms' charges, and gives any maximum of the density on a bond between two like atoms of a non-metal or metalloid to those atoms.", "The values leave out spin–orbit coupling.", "The remaining notes are on the crystal's structure and ground state.", "The ground state's moments on neptunium are the spins alone, without the orbital moments that spin–orbit coupling brings. The real moments on neptunium, and their order, may be quite different, or they may vanish.", "r²SCAN+U can choose the wrong magnetic order, or give one to a crystal that really has none."], "values": {"mean_charges_e": {"Cs": 0.9, "Np": 2.07, "Cl": -0.76}, "mean_basin_volumes_Å3": {"Cs": 40.2, "Np": 21.4, "Cl": 35.0}}, "structure": {"cell": {"a": 13.403, "c": 18.524}, "sites": [["Cs", "18e", 0.3341, 0, 0.25], ["Np", "12c", 0, 0, 0.1435], ["Cl", "18e", 0.8466, 0, 0.25], ["Cl", "36f", 0.0105, 0.1851, 0.4177]], "relaxed_in": "r²SCAN+U (U = 1 eV on Np)", "starting_structure": "a calculated one from the Alexandria database"}, "ground_state": {"method": "r²SCAN+U", "program": "our DFT code", "energy_above_hull_meV_per_atom": 29, "magnetic_order": "antiferromagnetic"}, "run_times": {"this_property": ["Our DFT code, r²SCAN+U single point with Bader charges (28 atoms, 50 k-points, spin-polarised): 1.9 min on 16 vCPUs (Intel Xeon)."]}}